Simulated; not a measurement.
{"formula": "Cs2RbGe2Br7", "space_group": "C2/m", "property": "point defect", "of": {"defect": "Cs vacancy"}, "method": {"name": "r²SCAN+rVV10 supercell at one k-point, searched from several starting structures in PBEsol, corrected for its size, and set against HSE06's band edges", "program": "VASP 6.6.1, with our DFT code for the band edges and the permittivity, and pydefect 0.10.1 for the correction"}, "notes": ["Charges from +1 to −1 were calculated, in a supercell of 48 atoms whose images lie 11.0 Å apart. There, at one mean-value k-point, away from Γ, VASP relaxed seven defect structures with PBEsol, and then, with r²SCAN+rVV10, the best at each charge that the defect held. A relaxation stops, often at its first step in the second functional, once it is predicted to gain under 4 meV more in the first or 8 meV in the second, and that gain is counted. One that runs out of steps may have up to 50 meV left. The size correction (after Kumagai and Oba) uses a static permittivity of 19 to 29 by axis.", "The remaining notes are on the crystal's structure and ground state.", "The gap of a halide in r²SCAN+rVV10 is typically 25 to 35% too narrow, by our tests."], "caution": "Some of these results are doubtful; see the notes after them.", "values": {"host_band_gap_eV": 1.77, "stable_charges": [0, -1], "transition_levels": [{"charges": "0/-1", "above_valence_band_eV": 0.01, "below_conduction_band_eV": 1.76, "kind": "shallow acceptor"}], "formation_energy_with_fermi_level_at_valence_band_top_eV": {"0": 0.8, "-1": 0.8}, "formation_energy_with_fermi_level_in_mid_gap_eV": -0.08, "growth_for_these_energies": {"chemical_potentials_from_elements_at_0_K_eV": {"Cs": -3.08}, "in_equilibrium_with": ["the phases into which the crystal would decompose, in its place", "elemental Ge", "solid CsGeBr₃ from the Materials Project", "solid CsBr from the Materials Project"]}}, "structure": {"cell": {"a": 7.816, "b": 7.761, "c": 14.751, "beta": 104.49}, "sites": [["Cs", "4i", 0.179, 0, 0.3608], ["Rb", "2a", 0, 0, 0], ["Ge", "4i", 0.388, 0, 0.8049], ["Br", "2b", 0, 0.5, 0], ["Br", "4i", 0.3012, 0, 0.611], ["Br", "8j", 0.1673, 0.2425, 0.8144]], "relaxed_in": "r²SCAN+rVV10", "starting_structure": "a calculated one from the Alexandria database"}, "ground_state": {"method": "r²SCAN+rVV10", "program": "our DFT code", "energy_above_hull_meV_per_atom": 22, "magnetic_order": "none"}, "notes_on_the_results": {"notes": ["Aligned by the mean electrostatic potential, HSE06's valence-band top lies 0.18 eV below r²SCAN+rVV10's, and its conduction-band bottom 0.19 eV above r²SCAN+rVV10's, whose gap is 1.40 eV with the supercell's settings. Unless it is said below, a deep level stays put while those edges move, so its depth changes by that edge's shift.", "The level (0/−1) is shallow: no deeper state of its hole was found by a search that began in PBEsol, and a hydrogen-like model with a calculated band mass of 0.23 free-electron masses binds it by under 0.01 eV.", "At a charge of −1, its 9 nearest Br (at first 3.57 to 3.98 Å away) move by up to 0.2 Å outwards and 0.1 Å inwards.", "By these energies the crystal can't form from Br₂ at 1000 K and 1 bar (−1.08 eV for Br), so, of the growths that its competing phases allow, the one that needs the least of that gas is taken, whether or not it is the best. These energies put the crystal 23 meV per atom above its competing phases of other formulas, which is within the functional's error, so it is taken as level with them, which narrows the chemical potentials' range or fixes them.", "With the Fermi level at the valence-band top, the formation energy is 2.06 eV at a charge of +1. By these runs that charge is never stable, and in a larger cell the defect may not keep it.", "With the Fermi level less than 0.97 eV below the conduction-band bottom its energy is below zero, so it would form until it had pushed the Fermi level back."], "on_the_method": {"known_error": "This sort of defect wasn't checked systematically, but donors' levels deeper than 0.1 eV were 0.4 eV from measured ones on average, and anion vacancies' 0.6 eV; formation energies were 0.5 eV off for Schottky and Frenkel pairs, nearly all in halides, and a like calculation of neutral oxygen vacancies was 0.8 eV off."}}, "run_times": {"this_property": ["Our DFT code, r²SCAN single point, 2 runs (12 atoms): 13 s (24 k-points) and 27 s (96 k-points) on 4 vCPUs (Intel Xeon).", "Our DFT code, r²SCAN single point with band energies (12 atoms, 24 k-points, bands at 78 k-points): 15 s on 16 vCPUs (Intel Xeon).", "Our DFT code, r²SCAN single point with band energies, 3 runs (12 atoms): from 19 s (48 k-points, bands at 4 k-points) to 24 s (24 k-points, bands at 30 k-points) on 4 vCPUs (Intel Xeon), summing to 66 s.", "Our DFT code, HSE06 single point (12 atoms, 48 k-points): 2.2 min on 32 vCPUs (Intel Xeon).", "Our DFT code, r²SCAN DFPT Γ-point phonons, permittivity and Born charges with their ground state (12 atoms, 72 k-points, 432-point k-mesh for the density and further k-points of its own for the field's response): 6.2 min on 16 vCPUs (Intel Xeon).", "Our DFT code, r²SCAN DFPT Γ-point phonons with their ground state (12 atoms, 243 k-points): 2.9 min on 16 vCPUs (Intel Xeon).", "pydefect, finite-size charge corrections, 14 runs: 2 to 3 s each on 4 vCPUs (AMD EPYC), summing to 34 s.", "Its runs, timed or not, include those on the perfect crystal, and any on an element, but not those behind its hull of competing phases."]}}